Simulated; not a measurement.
{"formula": "ZnS", "space_group": "P6_3mc", "property": "relaxed structure and ground state", "method": {"name": "r²SCAN", "program": "dft", "in_general": "The crystal is relaxed with density functional theory in a plane-wave PAW code, using r²SCAN, a meta-GGA functional, with spin. DFT starts from a learned potential's guess (PET-MAD or PET-OMat) where that lies near the starting structure, and from the starting structure too where the guess goes far. A few collinear magnetic orders are tried wherever a moment survives, and the relaxation keeps the starting symmetry unless such an order lowers it. All this is at 0 K, for perfectly ordered crystals, without zero-point energy, spin–orbit coupling, a Hubbard U or long-range dispersion forces."}, "structure": {"cell": {"a": 3.806, "c": 6.245}, "sites": [["Zn", "2b", "1/3", "2/3", 0], ["S", "2b", "1/3", "2/3", 0.3743]], "relaxed_in": "r²SCAN", "starting_structure": "a measured one from the Crystallography Open Database", "before_relaxation": {"space_group": "P6_3mc", "cell": {"a": 3.823, "c": 6.261}, "sites": [["Zn", "2b", "1/3", "2/3", 0], ["S", "2b", "1/3", "2/3", 0.3748]]}}, "values": {"volume_Å3_per_atom": 19.59, "density_g_per_cm3": 4.13, "formation_energy_eV_per_atom": -0.979, "cohesive_energy_eV_per_atom": 3.19, "band_gap_eV": 2.78, "least_direct_gap_eV": 2.78, "magnetic_order": "none"}, "measured": ["Measured at an unlisted temperature: a = 3.823 Å and c = 6.261 Å (Kisi and Elcombe, Acta Crystallographica C, 1989; COD 1100044). The relaxed volume is 1.1% smaller. In the measured cell, the relaxed fractional coordinates put every atom within 0.01 Å of its measured place."], "notes_on_the_results": {"notes": ["Relaxed ZnS: space group P6_3mc, 4 atoms in the primitive cell, 19.59 Å³ per atom, 4.13 g/cm³", "Neighbours: Zn has 4 S (3 at 2.33 and 1 at 2.34 Å) [ZnS₄ tetrahedron]. S has 4 Zn (3 at 2.33 and 1 at 2.34 Å). The shortest Zn–Zn distance is 3.81 Å.", "Formation energy: −0.979 eV per atom, from hcp Zn (space group P6_3/mmc) and orthorhombic S₈ (space group Fddd).", "Magnetism: no moments survive from a start with parallel spins.", "Band gap (r²SCAN): 2.78 eV, direct, at Γ."]}, "run_times": {"this_calculation": ["r²SCAN single point, 2 runs (4 atoms): 3 s (600 k-points) and 7 s (144 k-points, spin-polarised) on 4 vCPUs (Intel Xeon).", "r²SCAN relaxation (4 atoms, 144 k-points, 4 steps): 5 s on 4 vCPUs (Intel Xeon 6975P-C).", "r²SCAN single point with band energies, 2 runs (4 atoms, 144 k-points): 3 s (bands at 3 k-points) and 5 s (bands at 88 k-points) on 4 vCPUs (Intel Xeon).", "Together these used 92 vCPU-seconds."]}}